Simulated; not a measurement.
{"formula": "CaAu2F12", "space_group": "P-4m2", "property": "band gap under pressure", "method": {"name": "r²SCAN+rVV10, from cells of slightly less and more volume with the shape and atoms relaxed, at 0 K", "program": "dft", "known_error": "In our tests of r²SCAN on nine mostly stiff crystals without moments, the gap's dE/d ln V was on average 1.0 eV from the measured one and its dE/dP 7 meV per GPa, though a soft crystal's error per GPa can be many times that."}, "notes": ["Its molecules, chains or layers are only weakly bound to one another, so the modulus, and any slope per GPa, is rough.", "The slopes leave out spin–orbit coupling, which can change them.", "The remaining notes are on the crystal's structure and ground state.", "A crystal with this formula and space group has been made, but this one began from another, predicted structure, and needn't have the same arrangement of atoms.", "A real form can lie above another if it is made at high pressure or temperature. DFT can also misrank two forms, as r²SCAN puts rutile above anatase, and hcp Co above bcc.", "In our tests on compounds of Rh, Ir, Pd, Pt or Au with oxygen or a halogen, the gap in r²SCAN+rVV10 was typically 30 to 50% narrower than HSE06's, which may itself be too wide."], "caution": "Some of these results are doubtful; see the notes after them.", "structure": {"cell": {"a": 6.014, "c": 6.465}, "sites": [["Ca", "1a", 0, 0, 0], ["Au", "2g", 0, 0.5, 0.2391], ["F", "2g", 0, 0.5, -0.0564], ["F", "2g", 0, 0.5, 0.5316], ["F", "8l", 0.2579, 0.2066, 0.7718]], "relaxed_in": "r²SCAN+rVV10", "starting_structure": "a calculated one from the Open Quantum Materials Database"}, "values": {"gap_slope_with_pressure_meV_per_GPa": -60.6, "gap_slope_with_log_volume_eV": 1.1, "least_direct_gap_slope_with_log_volume_eV": 1.1, "hydrostatic_bulk_modulus_GPa": 18.1}, "ground_state": {"method": "r²SCAN+rVV10", "program": "dft", "energy_above_hull_meV_per_atom": 34, "band_gap_eV": 2.18, "band_gap_with_spin_orbit_eV": 2.08, "magnetic_order": "none"}, "notes_on_the_results": {"notes": ["With 2% less and more volume (steps of 0.02 in ln V), and the shape and atoms relaxed, the pressure changes by +0.40 and −0.33 GPa, which is a bulk modulus of 18.1 GPa. Each 1% of volume changes a by 0.29% and c by 0.41%.", "The r²SCAN+rVV10 gap changes by −23 meV when squeezed and by +21 meV when stretched, so dE/d ln V is 1.10 eV and dE/dP is −60.6 meV per GPa.", "The gap stays direct, so the least direct gap has nearly the same slope.", "A small strain leads to a lower energy, so the structure may be unstable, and these results are for it with its symmetry kept.", "The remaining notes are on the crystal's structure and ground state.", "The crystal's relaxation moved far from the starting structure.", "The crystal lies 34 meV per atom above another structure of this formula, one built by analogy in space group C2."]}, "run_times": {"this_property": ["r²SCAN+rVV10 relaxation in a fixed cell, 7 runs (15 atoms, 144 k-points): from 8 s to 29 s (both of those: 1 step) on 16 vCPUs (Intel Xeon), summing to 1.9 min.", "r²SCAN+rVV10 single point with band energies, 3 runs (15 atoms, 36 k-points, bands at 52 k-points): 11 to 17 s each on 16 vCPUs (Intel Xeon), summing to 41 s.", "Together these used 42 vCPU-minutes."]}}